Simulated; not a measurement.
{"formula": "Fe6Ge2N", "space_group": "P4/mmm", "property": "orbital make-up of the electronic states", "method": {"name": "r²SCAN, with Löwdin's projections of the states", "program": "our DFT code", "known_error": "In our tests on 61 crystals, our DFT code and VASP agreed within 0.05 eV on a centre and 1 point on a share nine times in ten, but another choice of orbitals often changes a share by 10 to 60% of itself, and typically moves a centre by 0.1 eV, or by 0.3 for an early metal's d and 0.7 for a metal's p."}, "notes": ["Our DFT code projects the states on free atoms' orbitals, made orthogonal by Löwdin's method, and our own script averages over energy, so counts and shares are approximate.", "A shell's centre is the mean energy of the middle 80% of its filled states, over all its element's atoms, and its marks are the means around their 10% and 90% points. Its count includes its share of the bonds, so a formally empty shell has one too.", "What a shell has below the lowest energy that is counted, as in the 2s bands of N, O and F, is left out, so its count can be short.", "Energies are from the Fermi level, and states are counted down to −12 eV, or −17 for Ge 4s. A shell may have gaps between its marks, so its centre is a mean and needn't be a level. Weight in a distant band can pull a mark far out, and the centre too.", "Densities of states are of both spins, and are converged to about 5%, except beside narrow peaks and in dips. Those at the Fermi level are averaged over about 0.1 eV, so beside a steep edge they take in its tail.", "The rest of the states lies in shells that aren't named, such as most elements' outer s, or in no orbital, as between the atoms. Most metals' empty p shells aren't projected on, so their neighbours' counts and shares take in part of that weight.", "The remaining notes are on the crystal's structure and ground state.", "r²SCAN can give a metal moments that are too large, or that the real one lacks, and can choose the wrong order."], "caution": "The crystal's structure or ground state is in some doubt; see the notes after the results.", "structure": {"cell": {"a": 3.824, "c": 7.221}, "sites": [["Fe", "2e", 0, 0.5, 0.5], ["Fe", "2f", 0, 0.5, 0], ["Fe", "2g", 0, 0, 0.2744], ["Ge", "2h", 0.5, 0.5, 0.2627], ["N", "1a", 0, 0, 0]], "relaxed_in": "r²SCAN", "starting_structure": "a calculated one from the Alexandria database"}, "values": {"filled_shells": {"Fe 3d": {"electrons_per_atom": 6.7, "centre_eV": -2.96, "lower_mark_eV": -5.5, "upper_mark_eV": -0.9}, "Ge 4s": {"electrons_per_atom": 1.5, "centre_eV": -9.85, "lower_mark_eV": -11.4, "upper_mark_eV": -4.2}, "Ge 4p": {"electrons_per_atom": 3.3, "centre_eV": -4.34, "lower_mark_eV": -7.0, "upper_mark_eV": -1.2}, "N 2p": {"electrons_per_atom": 4.3, "centre_eV": -6.84, "lower_mark_eV": -8.4, "upper_mark_eV": -2.9}}, "states_at_the_fermi_level_per_eV_per_atom": 0.44, "mean_states_per_eV_per_atom_in_ranges_from_the_fermi_level": {"−1.5 to 0 eV": 0.7, "−0.3 to 0 eV": 0.44, "0 to 0.3 eV": 0.47, "0 to 1.5 eV": 0.87}, "shares_at_the_fermi_level_percent": {"Fe 3d": 78, "Ge 4p": 11, "Ge 4s": 3, "N 2p": 2, "the rest": 6}, "states_at_the_fermi_level_per_eV_per_atom_of_its_element": {"Fe 3d": 0.52, "Ge 4s": 0.052, "Ge 4p": 0.23, "N 2p": 0.082}}, "ground_state": {"method": "r²SCAN", "program": "our DFT code", "energy_above_hull_meV_per_atom": 87, "magnetic_order": "ferrimagnetic", "kind_of_order_is_decided_in_this_method": false}, "notes_on_the_results": {"notes": ["Within 1.5 eV of the Fermi level the density of states, per eV and atom and averaged over about 0.1 eV, is highest (1.24) at the lower end of that range. Within 1.5 eV of the Fermi level it is lowest (0.43) at −0.10 eV.", "The remaining notes are on the crystal's structure and ground state.", "The magnetic order is undecided, since the lowest states are too close to rank with confidence."]}, "run_times": {"this_property": ["Our DFT code, r²SCAN single point with density of states (9 atoms, 405 k-points, 2,601-point k-mesh for the density of states, spin-polarised): 28 s on 16 vCPUs (AMD EPYC)."]}}